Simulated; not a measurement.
{"formula": "Sc3TiFe8", "space_group": "R3m", "property": "relaxed structure and formation energy", "method": {"name": "r²SCAN", "program": "dft", "known_error": "On magnetic metals in our tests, it missed measured formation enthalpies by 0.08 eV per atom and volumes by 2% on average. Its competing phases and elements may have used any of our builds. Put on one zero, their energies agreed within 0.13 meV per atom in nine of ten, but about one magnetic run in fifty ended in another state."}, "notes": ["A learned potential took the relaxation's first steps, and DFT finished it. No distortion of lower symmetry was looked for, except any that an order of spins or orbitals brings, so the crystal may be unstable against one.", "The hull is built from a list of measured and predicted phases of these elements, in the same method. Most of those were relaxed by a learned potential and then loosely by DFT, which in a few left the potential's cell as it was.", "In our tests the cohesive energies of 22 transition metals missed by 0.4 eV per atom on average, and a compound carries its elements' errors in proportion.", "The states at the Fermi level are averaged over about 0.1 eV.", "A label such as Sc1 counts that element's sites, in the structure's order.", "The formation energy is relative to hcp Sc (ferromagnetic in r²SCAN, unlike the real metal; the moments lower that metal by about 40 meV per Sc atom), ω-Ti (lower in r²SCAN than its usual form) and ferromagnetic bcc Fe.", "Our list of phases has no other structure of this formula, so none was compared.", "r²SCAN puts the magnetic metals Cr, Fe and Co too low in energy beside many of their compounds, so one that has been made can seem unstable, most of all where that element is among its competing phases. In our tests, the formation energies of CoSb, Co₂P, Zr₂Co, HfCo₂, FeGe, FeSi and Cr₃Si lay about 0.1 to 0.2 eV per atom above measured ones, but those of Pt's alloys with Cr or Fe (CrPt₃, FePt, FePt₃ and Fe₃Pt) lay about as far below.", "r²SCAN can give a metal moments that are too large, or that the real one lacks, and can choose the wrong order."], "structure": {"cell": {"a": 4.947, "c": 24.233}, "sites": [["Sc", "3a", 0, 0, 0], ["Sc", "3a", 0, 0, 0.1255], ["Sc", "3a", 0, 0, 0.5013], ["Ti", "3a", 0, 0, 0.6258], ["Fe", "3a", 0, 0, 0.313], ["Fe", "3a", 0, 0, 0.8131], ["Fe", "9b", 0.1662, 0.8338, 0.8973], ["Fe", "9b", 0.1669, 0.8331, 0.3954]], "relaxed_in": "r²SCAN", "before_relaxation": {"source": "a calculated one from the Alexandria database", "space_group": "R3m", "cell": {"a": 4.894, "c": 23.919}, "sites": [["Sc", "3a", 0, 0, 0], ["Sc", "3a", 0, 0, 0.1256], ["Sc", "3a", 0, 0, 0.5015], ["Ti", "3a", 0, 0, 0.6257], ["Fe", "3a", 0, 0, 0.313], ["Fe", "3a", 0, 0, 0.8131], ["Fe", "9b", 0.1663, 0.8337, 0.8976], ["Fe", "9b", 0.1673, 0.8327, 0.3952]]}}, "values": {"formation_energy_eV_per_atom": -0.198, "energy_above_hull_meV_per_atom": 0, "cohesive_energy_eV_per_atom": 4.7, "band_gap_eV": 0.0, "states_at_fermi_level_per_eV_per_atom": 0.25, "unenhanced_sommerfeld_coefficient_mJ_per_K2_per_mol_of_atoms": 0.58, "density_g_per_cm3": 6.11, "volume_Å3_per_atom": 14.27, "magnetic_order": "ferrimagnetic", "kind_of_order_is_decided_in_this_method": true, "net_moment_μB_per_formula_unit": 13.54, "dimensions_of_bonding": 3, "is_polar": true, "nearest_neighbours_Å": {"Fe–Fe": 2.46, "Sc–Fe": 2.87, "Ti–Fe": 2.87}, "neighbours": {"Sc1": "12 Fe (3 at 2.87, 6 at 2.89 and 3 at 2.90 Å), 3 Ti at 3.02 Å and 1 Sc at 3.04 Å", "Sc2": "12 Fe (3 at 2.90, 6 at 2.91 and 3 at 2.92 Å) and 4 Sc at 3.04 Å", "Sc3": "12 Fe (9 at 2.90 and 3 at 2.94 Å), 1 Ti at 3.02 Å and 3 Sc at 3.04 Å", "Ti": "12 Fe (3 at 2.87, 6 at 2.89 and 3 at 2.90 Å) and 4 Sc at 3.02 Å", "Fe1": "6 Fe at 2.46 Å, 3 Sc at 2.90 Å and 3 Ti at 2.90 Å [icosahedron]", "Fe2": "6 Fe at 2.49 Å and 6 Sc at 2.90 Å [icosahedron]", "Fe3": "6 Fe at 2.46 to 2.49 Å, 4 Sc (1 at 2.87, 2 at 2.90 and 1 at 2.92 Å) and 2 Ti at 2.89 Å [icosahedron]", "Fe4": "6 Fe at 2.46 to 2.49 Å, 1 Ti at 2.87 Å and 5 Sc (2 at 2.89, 2 at 2.91 and 1 at 2.94 Å) [icosahedron]"}, "lowest_mixture_of_other_formulas": [{"formula": "ScFe2", "space_group": "Fd-3m", "share_of_atoms": 0.5, "formation_energy_eV_per_atom": -0.164, "structure_is_from": "the Materials Project"}, {"formula": "ScTiFe4", "space_group": "F-43m", "share_of_atoms": 0.5, "formation_energy_eV_per_atom": -0.215, "structure_is_by_analogy": true}], "energy_above_that_mixture_meV_per_atom": -8}, "notes_on_the_results": {"notes": ["The relaxed crystal is itself among the listed phases, one from Alexandria."]}, "run_times": {"relaxation_and_ground_state": ["The learned potential PET-OMat, first guess at the structure, which DFT may not use (12 atoms): 10 s on 4 vCPUs (AMD EPYC).", "r²SCAN single point (12 atoms, 64 k-points, spin-polarised): 35 s on 4 vCPUs (AMD EPYC).", "r²SCAN relaxation, 2 runs (12 atoms, 256 k-points, spin-polarised, 6 steps): 22 to 57 s each on 16 vCPUs (AMD EPYC).", "r²SCAN single point, 15 runs (12 atoms, 256 k-points, light settings): from 10 s to 91 s (spin-polarised) on 4 vCPUs (AMD EPYC), summing to 9.5 min.", "r²SCAN single point, 60 runs (spin-polarised): from 15 s (24 atoms, 128 k-points, light settings) to 2.8 min (12 atoms, 256 k-points, light settings) on 16 vCPUs (AMD EPYC), summing to 49 min.", "r²SCAN single point with band energies (12 atoms, 500 k-points, bands at 150 k-points, spin-polarised): 39 s on 16 vCPUs (AMD EPYC).", "Together these used 14 vCPU-hours."]}}